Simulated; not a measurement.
{"formula": "W3Cr", "space_group": "Fm-3m", "property": "magnetic moments under pressure", "method": {"name": "r²SCAN, from cells of slightly less and more volume with the shape and atoms relaxed, at 0 K", "program": "dft", "known_error": "In our tests of r²SCAN on three strongly magnetic metals, the net moment's fall with pressure was within 12% of the measured one in two of them, but three times too small in YFe₂, and in 29 crystals whose d ln m/d ln V was 1 or more, another meta-GGA found no magnetic order in half, and typically differed by a factor of two in the rest."}, "notes": ["The values leave out spin–orbit coupling.", "The remaining notes are on the crystal's structure and ground state.", "r²SCAN puts the magnetic metals Cr, Fe and Co too low in energy beside many of their compounds, so one that has been made can seem unstable, most of all where that element is among its competing phases."], "caution": "The crystal's structure or ground state is in some doubt; see the notes after the results.", "values": {"log_moment_slope_with_log_volume": 9.5, "hydrostatic_bulk_modulus_GPa": 295}, "structure": {"cell": {"a": 6.199}, "sites": [["W", "4a", 0, 0, 0], ["W", "8c", 0.25, 0.25, 0.25], ["Cr", "4b", 0.5, 0.5, 0.5]], "relaxed_in": "r²SCAN", "starting_structure": "a calculated one from the Alexandria database"}, "ground_state": {"method": "r²SCAN", "program": "dft", "energy_above_hull_meV_per_atom": 123, "magnetic_order": "ferromagnetic"}, "notes_on_the_results": {"notes": ["With 2% less and more volume (steps of 0.02 in ln V), and the shape and atoms relaxed, in the same magnetic order, the pressure changes by +6.17 and −5.63 GPa, which is a bulk modulus of 295 GPa.", "The integral of the spin density's size, which is 0.25 μB per atom, changes by −16.70% when squeezed and by +21.30% when stretched, so d ln m/d ln V is 9.50. The net moment changes by −0.020 and +0.023 μB per formula unit.", "The remaining notes are on the crystal's structure and ground state.", "DFT often gives a metal weak moments that the real one lacks, so this one's may not be real."]}, "run_times": {"this_property": ["r²SCAN relaxation in a fixed cell, 3 runs (4 atoms, 15×15×15 k-mesh, spin-polarised, 1 step): 7 to 10 s each on 16 vCPUs (Intel Xeon), summing to 26 s."]}}